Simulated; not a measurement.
{"formula": "Mg5In12Sn2", "space_group": "C2/m", "property": "electric field gradients and quadrupole couplings", "method": {"name": "r²SCAN", "program": "dft", "known_error": "In our tests on 74 crystals, 83 quadrupole couplings of various elements lay typically 10% from the measured ones, and within 25% four times in five, though small ones can be far off."}, "notes": ["The gradients are for atoms at rest. Vzz is the tensor's principal value of largest size. A coupling is the size of eQVzz/h, for the isotope's tabulated quadrupole moment Q (Stone, IAEA, INDC(NDS)-0833, 2021). A site's number counts its element's sites in the structure's order.", "Spin–orbit coupling is left out, which can move the gradients at and beside In and Sn. In our tests it moved some heavy elements' by next to nothing, and Bi's in Bi₂Se₃ by over half."], "caution": "Some of these results are doubtful; see the notes after them.", "structure": {"cell": {"a": 14.254, "b": 9.263, "c": 7.26, "beta": 89.56}, "sites": [["Mg", "2a", 0, 0, 0], ["Mg", "4i", 0.2421, 0, 0.0035], ["Mg", "4i", 0.3499, 0, 0.5991], ["In", "4i", 0.1475, 0, 0.3924], ["In", "4i", 0.4453, 0, 0.2119], ["In", "8j", 0.1035, 0.2646, 0.0969], ["In", "8j", 0.1992, 0.2375, 0.7009], ["Sn", "4h", 0, 0.2403, 0.5]], "relaxed_in": "r²SCAN", "starting_structure": "a calculated one from the Alexandria database"}, "values": {"sites": {"Mg1": {"Vzz_1e21_V_per_m2": 2.44, "asymmetry": 0.57, "isotope": "25Mg", "quadrupole_coupling_size_MHz": 11.8, "highest_NQR_line_MHz": 3.34}, "Mg2": {"Vzz_1e21_V_per_m2": -0.32, "asymmetry": 0.67, "isotope": "25Mg", "quadrupole_coupling_size_MHz": 1.55, "highest_NQR_line_MHz": 0.434}, "Mg3": {"Vzz_1e21_V_per_m2": -0.17, "asymmetry": 0.78, "isotope": "25Mg", "quadrupole_coupling_size_MHz": 0.805, "highest_NQR_line_MHz": 0.221}, "In1": {"Vzz_1e21_V_per_m2": -2.33, "asymmetry": 0.73, "Vzz_axis": "at 30° to its shortest bond (to Mg)", "isotope": "115In", "quadrupole_coupling_size_MHz": 43.6, "highest_NQR_line_MHz": 6.94}, "In2": {"Vzz_1e21_V_per_m2": 2.49, "asymmetry": 0.92, "Vzz_axis": "along b", "isotope": "115In", "quadrupole_coupling_size_MHz": 46.5, "highest_NQR_line_MHz": 7.19}, "In3": {"Vzz_1e21_V_per_m2": -7.01, "asymmetry": 0.41, "Vzz_axis": "towards a neighbouring Mg", "isotope": "115In", "quadrupole_coupling_size_MHz": 131, "highest_NQR_line_MHz": 21.5}, "In4": {"Vzz_1e21_V_per_m2": 3.47, "asymmetry": 0.68, "Vzz_axis": "at 81° to its shortest bond (to Mg)", "isotope": "115In", "quadrupole_coupling_size_MHz": 64.8, "highest_NQR_line_MHz": 10.4}, "Sn": {"Vzz_1e21_V_per_m2": 3.21, "asymmetry": 0.18}}}, "ground_state": {"method": "r²SCAN", "program": "dft", "energy_above_hull_meV_per_atom": 78, "magnetic_order": "none"}, "notes_on_the_results": {"notes": ["At In1, a coarser mesh of k-points changes the gradient by 17%.", "At In2, a coarser mesh of k-points changes the gradient by 14%.", "At In4, a coarser mesh of k-points changes the gradient by 8%.", "By Löwdin's projections, In2's p orbital along the axis of Vzz holds 0.59 electrons, and the two across it 0.71 each on average; In3's p orbital along the axis of Vzz holds 0.96 electrons, and the two across it 0.68 each on average; In4's p orbital along the axis of Vzz holds 0.66 electrons, and the two across it 0.76 each on average. These counts move charge from anions to cations, so they compare only between sites with like neighbours, and to about 0.03 electron. In our tests such counts followed large changes of a gradient, but not always those of about 10%.", "At Mg1, Mg2, Mg3 and Sn, a coarser mesh of k-points may change the gradient by up to a quarter, or by 0.04 × 10²¹ V/m² where it is small.", "Where the asymmetry is near 1, Vzz's sign and axis say little."]}, "run_times": {"this_property": ["r²SCAN single point with electric field gradients, 2 runs (19 atoms): 37 s (192 k-points) and 41 s (420 k-points) on 16 vCPUs (Intel Xeon).", "r²SCAN single point (19 atoms, 192 k-points): 17 s on 16 vCPUs (AMD EPYC).", "Together these used 25 vCPU-minutes."]}}